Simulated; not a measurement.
{"material": "amorphous SiO₂/largely crystalline HfO₂ with an oxide layer of 75% Al and 25% Zr", "family": "dipole layers between amorphous silica and largely crystalline hafnia", "design": {"dopant": "Al", "codopant": "Zr", "share": 25}, "added_cations_1e14_per_cm2": {"Al": 5.44, "Zr": 1.81}, "method": "Learned potentials made this structure. NEP89 quenched the two films, and PET-MAD relaxed them, and then, with every mass set to 25 u, melted the middle of the stack at 5000 K, held it at 3200 K for 4.5 ps, cooled it to 1400 K in 9 ps and then to 100 K, and relaxed it. r²SCAN at 500 eV (PAW, Γ point, dipole correction) then relaxed it for up to 12 steps, towards 0.12 eV/Å. Atoms tagged 0 stayed where the potentials put them, and those tagged 2 moved as one body. The undoped stacks' and crystalline oxides' values were calculated beforehand in the DFT code, with the same PAW files. A threshold shift is the vacuum step of a blank, which is the same stack with a layer of HfO₂, less this stack's.", "check_against_measurements": "This method missed its check: for six elements, differences between mean shifts were 0.32 V off, where 0.25 was allowed and predicting no change gives 0.44. That supports a large change's direction, and not its size. The other quantities are unchecked. Measured with Al alone, in other stacks: +40 mV for each 10¹⁴/cm² (Suarez-Segovia et al., IEEE Electron Device Letters), and +0.12 V for 0.56 nm of its oxide (Zheng et al., IEEE Transactions on Electron Devices, 2022). No measured shift was compared for Zr.", "limits": "There is no silicon channel, gate metal or fixed charge, and the layer was put at the interface by hand. The potentials have no explicit long-range electrostatics. PET-MAD's energies favour large dipoles more than r²SCAN's do, so it probably exaggerates differences between layers. The slab's free faces can set its gap. The melt's height is fixed by an assumed volume for each oxide, which the added thickness mostly repeats.", "note": "This is one small glass. Its step scatters from glass to glass by 0.6 to 1.2 V, depending on the layer, so only the mean of many is a prediction. A state's shares are as the DFT code divides it among the atoms, and another division would give other shares.", "zero_of_the_shifts": "The blank only adds HfO₂ to HfO₂, which should shift nothing, yet its vacuum step lies 0.26 ± 0.05 V from that of the stack with no layer, for an unknown cause. So the zero of these shifts is unsure by about that much, and those from the blank were mostly more negative than the measured ones.", "threshold_shift_of_all_cells_V": {"mean": 0.137, "standard_error": 0.077, "cells": 126, "mean_from_the_stack_with_no_layer": 0.397}, "left_out_of_the_mean_because": "the gap was under 0.2 eV", "r2SCAN": {"vacuum_step_hafnia_less_silica_eV": -3.36, "slab_gap_eV": 0.037, "highest_filled_state_shares": {"O": 0.96, "Si": 0.04, "Hf": 0.0, "Al": 0.0, "Zr": 0.0}, "lowest_empty_state_shares": {"O": 0.4, "Si": 0.0, "Hf": 0.6, "Al": 0.0, "Zr": 0.0}, "threshold_shift_V": 1.72, "largest_force_left_eV_per_angstrom": 0.118, "dopants": {"Al": {"effective_coordination_number": 4.13, "oxygen_bond_angstrom": 1.784, "share_of_its_oxygens_on_Si": 0.4, "share_of_its_oxygens_on_Hf": 0.45}, "Zr": {"effective_coordination_number": 4.84, "oxygen_bond_angstrom": 2.045, "share_of_its_oxygens_on_Si": 0.55, "share_of_its_oxygens_on_Hf": 0.27}}, "Si_O_Si_bridges": 40, "oxygens_on_one_Si": 15, "O_O_bonds": 0}, "structure_from_the_learned_potentials": {"cell_angstrom": [10.5, 10.5, 29.0], "elements": "O O Si O Si O Si O O O O Si O Si O O Si O O O O O O Si O O O O Si O O O Si Si Si O O Si O O Si O Si O O Si Si O O Si O Si Si O Si Si O O O O O O O O O O O Si O O Si Si O O Hf Hf O O O Hf Hf O O O O Hf Hf O Hf O Hf Hf O O O O O O O Hf Hf O O O O O O O O O Hf Hf O O O Hf Hf O O Hf O Hf O O O O Hf O Hf Hf O Hf Hf O O O O O Hf O Hf O O O O Al O O O O O Al O O O O Al O O Al Zr Al O Al Zr", "tags": "000011001110110101010000001100001000010110110011101011110100011001001010111221221112122122212111212211112111122112121222212221112221122212121221111111111111111111111", "positions_angstrom": [[2.664, 7.051, 7.665], [5.564, 3.476, 8.136], [6.219, 0.589, 7.166], [2.446, 10.055, 9.076], [8.316, 5.557, 16.106], [4.95, 2.436, 13.109], [6.163, 3.412, 6.636], [1.375, 8.033, 5.632], [8.129, 0.334, 11.156], [6.58, 6.743, 10.302], [0.212, 1.222, 11.141], [8.824, 4.387, 7.454], [3.364, 7.096, 14.281], [2.495, 5.987, 15.041], [7.292, 1.156, 8.278], [4.661, 7.958, 12.274], [5.41, 6.345, 6.142], [4.101, 7.327, 9.896], [6.736, 7.254, 5.833], [9.867, 10.198, 13.072], [0.376, 8.959, 7.884], [8.032, 5.595, 8.134], [9.531, 3.603, 8.694], [0.558, 3.048, 8.716], [3.46, 4.846, 8.714], [6.916, 9.828, 6.432], [7.45, 6.966, 16.171], [5.419, 1.119, 10.902], [0.179, 8.973, 6.285], [4.008, 6.889, 5.448], [3.392, 2.081, 8.736], [5.607, 4.732, 5.818], [3.643, 8.441, 13.442], [7.649, 8.38, 6.624], [3.836, 6.4, 8.592], [9.908, 4.815, 6.313], [5.872, 1.86, 6.169], [9.659, 0.097, 11.544], [5.21, 6.528, 7.741], [1.282, 7.65, 10.044], [1.344, 2.327, 11.503], [7.77, 8.082, 8.234], [5.383, 7.8, 10.791], [9.186, 6.884, 10.058], [9.162, 8.438, 5.986], [3.307, 0.58, 8.114], [7.805, 6.798, 9.2], [3.257, 3.475, 17.721], [10.249, 7.27, 12.365], [0.934, 4.253, 6.208], [1.054, 5.721, 14.255], [4.21, 3.451, 9.0], [4.451, 2.227, 11.614], [2.845, 1.741, 11.669], [1.168, 9.085, 9.257], [6.526, 0.078, 11.48], [0.987, 2.714, 5.586], [4.492, 3.498, 10.605], [1.383, 4.032, 7.737], [1.86, 5.415, 5.574], [4.829, 0.07, 7.862], [1.219, 3.252, 10.178], [10.305, 9.355, 10.508], [2.594, 0.757, 6.659], [7.766, 3.491, 6.654], [3.228, 4.591, 15.054], [0.278, 0.039, 5.779], [2.464, 6.873, 6.045], [6.16, 9.204, 10.671], [0.528, 1.597, 7.968], [10.339, 7.636, 10.843], [1.073, 1.298, 6.438], [9.684, 8.057, 14.983], [5.028, 3.415, 19.882], [9.176, 5.12, 19.352], [2.524, 8.632, 23.131], [1.054, 8.635, 21.738], [10.156, 3.193, 19.86], [9.025, 8.643, 21.53], [2.526, 1.63, 23.13], [8.78, 8.684, 19.469], [7.564, 10.488, 19.607], [7.737, 6.728, 19.359], [1.379, 10.383, 23.552], [10.031, 1.641, 17.723], [2.525, 5.128, 23.128], [10.442, 3.381, 22.015], [2.392, 3.389, 19.945], [7.779, 5.133, 23.115], [3.823, 6.88, 23.501], [5.188, 6.882, 22.025], [3.689, 1.799, 19.484], [3.822, 10.381, 23.506], [7.761, 3.634, 19.151], [10.168, 10.299, 19.684], [5.012, 6.904, 19.88], [9.025, 1.632, 21.533], [7.528, 1.66, 17.592], [1.057, 5.13, 21.732], [5.186, 10.382, 22.028], [3.674, 4.926, 19.378], [1.101, 10.166, 15.648], [4.561, 10.331, 19.845], [4.951, 8.586, 17.903], [3.771, 8.636, 21.545], [2.029, 1.124, 18.477], [0.702, 4.996, 18.585], [5.079, 1.58, 18.114], [7.5, 8.766, 17.816], [6.3, 8.633, 21.732], [5.189, 3.381, 22.025], [1.179, 3.097, 18.252], [9.403, 5.802, 17.305], [6.303, 1.63, 21.738], [2.569, 6.66, 19.326], [10.444, 6.882, 22.014], [3.651, 8.462, 19.454], [9.076, 6.885, 23.483], [6.632, 10.38, 23.55], [7.778, 8.633, 23.117], [9.028, 5.134, 21.53], [6.21, 6.988, 18.113], [1.378, 3.382, 23.552], [9.074, 10.385, 23.494], [3.775, 1.629, 21.544], [10.194, 7.028, 19.872], [0.686, 10.301, 17.792], [1.258, 3.177, 16.17], [7.78, 1.631, 23.121], [10.44, 10.385, 22.018], [3.823, 3.378, 23.501], [6.131, 10.397, 18.003], [8.661, 1.771, 19.396], [6.303, 5.133, 21.731], [6.633, 3.386, 23.546], [1.381, 6.879, 23.546], [1.996, 6.598, 16.464], [9.073, 3.384, 23.486], [0.96, 6.943, 18.08], [3.774, 5.128, 21.545], [6.068, 3.354, 17.596], [1.056, 1.633, 21.736], [6.634, 6.884, 23.545], [9.982, 8.492, 17.685], [6.387, 0.066, 13.091], [3.393, 3.081, 15.889], [5.225, 5.25, 17.893], [8.994, 10.23, 15.967], [3.187, 1.446, 15.07], [7.428, 4.303, 16.457], [0.874, 3.045, 12.88], [2.535, 10.396, 14.602], [4.188, 9.625, 14.496], [1.963, 8.893, 18.397], [5.208, 2.794, 15.876], [2.224, 9.263, 13.216], [10.149, 9.749, 14.673], [6.244, 0.08, 16.068], [9.233, 2.42, 15.035], [8.767, 1.446, 16.362], [5.306, 1.0, 14.547], [8.59, 8.458, 16.411], [9.115, 5.369, 14.665], [10.131, 6.703, 13.972], [0.176, 3.662, 14.596]]}, "structure_after_r2SCAN": {"cell_angstrom": [10.5, 10.5, 29.0], "elements": "O O Si O Si O Si O O O O Si O Si O O Si O O O O O O Si O O O O Si O O O Si Si Si O O Si O O Si O Si O O Si Si O O Si O Si Si O Si Si O O O O O O O O O O O Si O O Si Si O O Hf Hf O O O Hf Hf O O O O Hf Hf O Hf O Hf Hf O O O O O O O Hf Hf O O O O O O O O O Hf Hf O O O Hf Hf O O Hf O Hf O O O O Hf O Hf Hf O Hf Hf O O O O O Hf O Hf O O O O Al O O O O O Al O O O O Al O O Al Zr Al O Al Zr", "tags": "000011001110110101010000001100001000010110110011101011110100011001001010111221221112122122212111212211112111122112121222212221112221122212121221111111111111111111111", "positions_angstrom": [[2.664, 7.051, 7.665], [5.564, 3.476, 8.136], [6.219, 0.589, 7.166], [2.446, 10.055, 9.076], [8.694, 5.154, 15.936], [5.057, 2.22, 13.037], [6.163, 3.412, 6.636], [1.375, 8.033, 5.632], [8.333, 0.2, 10.998], [6.674, 6.7, 10.283], [0.422, 0.998, 11.104], [8.824, 4.387, 7.454], [3.61, 6.835, 14.099], [2.837, 5.665, 14.861], [7.292, 1.156, 8.278], [4.949, 7.85, 12.21], [5.41, 6.345, 6.142], [4.147, 7.318, 9.889], [6.736, 7.254, 5.833], [10.0, 9.928, 12.977], [0.376, 8.959, 7.884], [8.032, 5.595, 8.134], [9.531, 3.603, 8.694], [0.558, 3.048, 8.716], [3.46, 4.846, 8.714], [6.916, 9.828, 6.432], [7.839, 6.56, 16.014], [5.661, 1.175, 10.737], [0.179, 8.973, 6.285], [4.008, 6.889, 5.448], [3.392, 2.081, 8.736], [5.607, 4.732, 5.818], [3.892, 8.222, 13.349], [7.649, 8.38, 6.624], [3.836, 6.4, 8.592], [9.908, 4.815, 6.313], [5.872, 1.86, 6.169], [9.824, -0.092, 11.463], [5.21, 6.528, 7.741], [1.413, 7.501, 9.884], [1.548, 2.117, 11.382], [7.77, 8.082, 8.234], [5.498, 7.769, 10.676], [9.256, 6.829, 10.028], [9.162, 8.438, 5.986], [3.307, 0.58, 8.114], [7.871, 6.794, 9.17], [3.643, 3.114, 17.551], [10.588, 6.95, 12.229], [0.934, 4.253, 6.208], [1.396, 5.354, 14.12], [4.21, 3.451, 9.0], [4.604, 2.132, 11.51], [3.044, 1.523, 11.484], [1.252, 8.99, 9.194], [6.706, 0.037, 11.198], [0.987, 2.714, 5.586], [4.516, 3.48, 10.612], [1.383, 4.032, 7.737], [1.86, 5.415, 5.574], [4.829, 0.07, 7.862], [1.247, 3.154, 10.179], [10.472, 9.165, 10.486], [2.594, 0.757, 6.659], [7.766, 3.491, 6.654], [3.663, 4.329, 14.911], [0.278, 0.039, 5.779], [2.464, 6.873, 6.045], [6.19, 9.196, 10.442], [0.528, 1.597, 7.968], [10.52, 7.442, 10.741], [1.073, 1.298, 6.438], [10.084, 7.676, 14.83], [5.45, 2.975, 19.682], [9.584, 4.702, 19.169], [2.95, 8.193, 22.939], [1.48, 8.196, 21.546], [10.576, 2.758, 19.684], [9.451, 8.204, 21.338], [2.952, 1.191, 22.939], [9.165, 8.271, 19.289], [7.974, 10.072, 19.412], [8.146, 6.31, 19.151], [1.805, 9.944, 23.36], [10.408, 1.215, 17.546], [2.952, 4.689, 22.937], [10.868, 2.942, 21.824], [2.815, 2.966, 19.77], [8.205, 4.694, 22.923], [4.25, 6.442, 23.309], [5.614, 6.443, 21.833], [4.087, 1.364, 19.297], [4.248, 9.942, 23.314], [8.184, 3.216, 18.997], [10.579, 9.876, 19.528], [5.439, 6.495, 19.695], [9.451, 1.193, 21.341], [7.903, 1.254, 17.44], [1.483, 4.692, 21.54], [5.612, 9.943, 21.836], [4.09, 4.506, 19.194], [1.402, 9.854, 15.533], [4.972, 9.904, 19.655], [5.338, 8.16, 17.695], [4.197, 8.197, 21.353], [2.422, 0.727, 18.306], [1.099, 4.592, 18.447], [5.435, 1.157, 17.896], [7.88, 8.358, 17.635], [6.727, 8.194, 21.54], [5.616, 2.942, 21.833], [1.578, 2.697, 18.079], [9.818, 5.374, 17.107], [6.729, 1.191, 21.547], [2.997, 6.235, 19.128], [10.87, 6.443, 21.822], [4.067, 8.038, 19.258], [9.502, 6.446, 23.291], [7.059, 9.941, 23.358], [8.204, 8.194, 22.925], [9.455, 4.695, 21.338], [6.606, 6.572, 17.909], [1.804, 2.943, 23.36], [9.5, 9.946, 23.302], [4.201, 1.19, 21.353], [10.594, 6.614, 19.697], [1.078, 9.895, 17.656], [1.637, 2.889, 16.033], [8.206, 1.192, 22.929], [10.866, 9.946, 21.826], [4.249, 2.939, 23.309], [6.518, 9.991, 17.758], [9.067, 1.35, 19.222], [6.729, 4.694, 21.539], [7.06, 2.947, 23.354], [1.807, 6.44, 23.354], [2.371, 6.247, 16.307], [9.499, 2.945, 23.294], [1.354, 6.538, 17.922], [4.201, 4.689, 21.353], [6.455, 2.939, 17.435], [1.483, 1.194, 21.544], [7.061, 6.445, 23.353], [10.366, 8.083, 17.521], [6.567, -0.074, 12.827], [3.76, 2.805, 15.712], [5.628, 4.836, 17.723], [9.333, 9.81, 15.813], [3.496, 1.168, 14.993], [7.823, 3.902, 16.32], [1.193, 2.762, 12.825], [2.835, 10.146, 14.538], [4.462, 9.356, 14.434], [2.361, 8.487, 18.257], [5.581, 2.48, 15.714], [2.474, 9.057, 13.146], [10.491, 9.382, 14.497], [6.619, -0.247, 15.849], [9.578, 2.019, 14.903], [9.116, 1.015, 16.193], [5.603, 0.738, 14.365], [8.98, 8.052, 16.239], [9.447, 4.995, 14.48], [10.478, 6.324, 13.798], [0.465, 3.323, 14.502]]}, "run_times": ["melt and quench of 2 cells with the learned potential PET-MAD, 64 runs (165 atoms): 2,112 to 6,407 s each on 4 vCPUs (AMD EPYC, Intel Xeon).", "r²SCAN relaxation, 128 runs (165 atoms): 99 to 1,020 s each on 16 vCPUs (AMD EPYC, Intel Xeon).", "HSE06 single point, 3 runs (165 atoms): 383 to 416 s each on 16 vCPUs (AMD EPYC)."]}